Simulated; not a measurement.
{"formula": "CaVP2O7", "space_group": "P2_1/c", "property": "refractive index and optical absorption", "method": {"name": "r²SCAN+U by independent particles, moved to HSE06's gap, without excitons, local fields, phonons or spin–orbit coupling", "program": "dft", "known_error": "We have no test on magnets, and in our tests on 54 other crystals with direct gaps over 1.2 eV, it missed the refractive index measured below the gap by 3% on average."}, "notes": ["In a magnet one shift for all transitions is crude, and those within an ion's own shell, which colour many such crystals, are missing.", "The onsets share the error of HSE06's gap. In our tests on seven magnetic oxides of Ti or V, HSE06's gap was 0.9 to 2.2 eV wider than the measured one.", "The remaining notes are on the crystal's structure and ground state.", "In our tests on oxides, the gap in r²SCAN with a U missed measured ones by 0.5 eV on average, and was about as often too wide as too narrow.", "r²SCAN+U can choose the wrong magnetic order, or give one to a crystal that really has none."], "structure": {"cell": {"a": 7.365, "b": 8.755, "c": 9.121, "beta": 116.64}, "sites": [["Ca", "4e", 0.2371, 0.0512, 0.3852], ["V", "4e", 0.2641, 0.0689, 0.8799], ["P", "4e", 0.0333, 0.7497, 0.9695], ["P", "4e", 0.4617, 0.732, 0.2692], ["O", "4e", 0.0219, 0.1069, 0.6381], ["O", "4e", 0.0552, 0.607, 0.3859], ["O", "4e", 0.1042, 0.2326, 0.9481], ["O", "4e", 0.2515, 0.6996, 0.1104], ["O", "4e", 0.3851, 0.2416, 0.2996], ["O", "4e", 0.4525, 0.6231, 0.8568], ["O", "4e", 0.4881, 0.589, 0.3731]], "relaxed_in": "r²SCAN+U (U = 1 eV on V)", "starting_structure": "a calculated one from the Materials Project"}, "values": {"refractive_index_at_long_wavelengths": 1.68, "electronic_permittivity": 2.83, "refractive_index_at_589_nm": 1.7, "refractive_index_at_589_nm_by_polarisation": {"nearly perpendicular to the ab plane": 1.68, "at 7° from a": 1.7, "along b": 1.71}, "birefringence_at_long_wavelengths": 0.027, "birefringence_at_589_nm": 0.029, "abbe_number": 63, "onset_of_direct_absorption_at_1_per_μm_eV": 4.69, "onset_above_band_gap_eV": 0.58, "onset_of_direct_absorption_at_10_per_μm_eV": 8.01, "direct_absorption_at_589_nm_per_μm": 0, "efficiency_of_an_ideal_solar_cell_0.5_μm_thick_by_direct_absorption_percent": 0.0}, "ground_state": {"method": "r²SCAN+U", "program": "dft", "energy_above_hull_meV_per_atom": 22, "magnetic_order": "antiferromagnetic"}, "notes_on_the_results": {"notes": ["Every transition is moved up by 0.94 eV, which makes the least direct gap 4.11 eV, as in HSE06. That is also its band gap.", "The transition across r²SCAN+U's least direct gap, at Γ, is forbidden or nearly so: its Kane energy 2|p|²/m is under 0.01 eV. No transition at that point up to 3.0 eV higher has a mean Kane energy of 1 eV.", "Direct absorption that is under 1 per μm, but can still matter in a thick piece, begins at the least direct gap of 4.11 eV.", "Some polarisation reaches 1 per μm at 4.67 eV, and at 4.90 eV all of them do, a spread of 0.23 eV. The first polarisation lies at 21° from a and the last nearly perpendicular to the bc plane, 44° apart. In between, the strongest absorption falls back to 1.6 per μm, at 4.81 eV.", "Up to 11 eV, the mean ε₂, smoothed by 0.1 eV, has peaks of 0.32 at 6.1 eV, 0.83 at 8.2 eV and 2.8 at 9.8 eV.", "The remaining notes are on the crystal's structure and ground state.", "Another structure of this formula, one from the Materials Project in space group P-1, lies 22 meV per atom below the crystal."]}, "run_times": {"this_property": ["HSE06 single point with band energies (44 atoms, 12 k-points, bands at 7 k-points, spin-polarised): 4.2 min on 16 vCPUs (Intel Xeon).", "r²SCAN+U single point with independent-particle optics (44 atoms, 72 k-points, 309 bands, k·p interpolation between the k-points, spin-polarised): 5.5 min on 16 vCPUs (Intel Xeon).", "r²SCAN+U single point with independent-particle optics (44 atoms, 72 k-points, 1 k-point for the optics, 105 empty bands, spin-polarised): 2.4 min on 16 vCPUs (AMD EPYC).", "Together these used 3.2 vCPU-hours."]}}